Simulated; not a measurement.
{"formula": "Eu2(CN2)Cl2", "space_group": "C2/m", "property": "lattice thermal conductivity", "of": {"temperature_K": 600}, "method": {"name": "the phonons' Boltzmann equation with three-phonon, four-phonon and isotope scattering but none by spins, and wave-like tunnelling between branches, on forces from r²SCAN", "program": "The DFT code, phono3py 4.13 and FourPhonon 1.3, with our own scripts for the force constants", "known_error": "In our test of r²SCAN near 300 K on 7 crystals with such strongly damped phonons, it was typically a factor of 1.4 from the measured value, and mostly too low. None of those was a metal or a magnet, or held hydrogen."}, "notes": ["The conductivity is a mean over directions, for the perfect lattice as it is at 0 K, whether or not that survives to this temperature.", "The force constants were fitted to the forces in 206 randomly displaced supercells, with Born charges found by perturbation theory with PBEsol+U, on the crystal as relaxed in that, with a U of 8.8 eV on Eu.", "The forces are those of the ferromagnetic state that was calculated, at 0 K. Heat that the spins carry is left out, and so is their scattering of phonons. That scattering would lower the lattice's part, above all where the spins are disordered. In our test at 300 K, MnF₂, MnO and MnTe, and NiO and Fe₂O₃ with a U, came out at 0.7 to 1.4 times their measured conductivities, but Cr₂O₃ at 3.4 times.", "The strongest bonds set the cubic forces' share, which says little of a loosely held atom.", "The carriers' medians are weighted by the heat that each mode carries, and that of the free path needn't be the product of the other two. These medians follow whichever modes still carry the heat, so more scattering can raise them.", "Branches are counted from the lowest at each wavevector.", "The phonons' mesh has 1,638 wavevectors, and a listed mode's share of the heat is that of all its equivalent wavevectors together. The modes nearest Γ also stand for the longer waves that the mesh misses, so their shares, and those of the lowest frequencies, depend on the mesh. The four-phonon rates are sampled at random, so the lifetime and share of a mode that is scattered mostly that way can be far off.", "Tunnelling between branches is in the conductivity, and is left out of the shares of the heat and of the medians.", "The heat capacity and the diffusivity too are the vibrations' alone.", "Wavevectors q are in the reciprocal axes of the conventional cell.", "The remaining notes are on the crystal's structure and ground state.", "r²SCAN can make the volume of a compound of divalent Eu 5% too small.", "r²SCAN puts europium's filled 4f states too high, so the real gap may be much wider than r²SCAN's.", "r²SCAN can choose the wrong magnetic order, or give one to a crystal that really has none."], "caution": "Some of these results are doubtful; see the notes after them.", "structure": {"cell": {"a": 9.626, "b": 4.192, "c": 7.188, "beta": 98.31}, "sites": [["Eu", "4i", 0.3185, 0, 0.23], ["C", "2a", 0, 0, 0], ["N", "4i", 0.1158, 0, 0.9466], ["Cl", "4i", 0.3714, 0, 0.6501]], "relaxed_in": "r²SCAN", "starting_structure": "a measured one from the Crystallography Open Database"}, "values": {"conductivity_W_per_m_K": 1.8, "conductivity_by_axis_W_per_m_K": {"a": 2.2, "b": 1.8, "c": 1.4}, "principal_conductivities_W_per_m_K": [1.4, 1.8, 2.2], "isotopically_pure_conductivity_W_per_m_K": 1.8, "conductivity_in_100_nm_grains_W_per_m_K": 1.4, "conductivity_by_axis_within_one_100_nm_grain_W_per_m_K": {"a": 1.7, "b": 1.4, "c": 1.1}, "frequency_below_which_heat_is_carried_in_100_nm_grains_cm-1": {"50%": 50, "90%": 108}, "percent_of_heat_by_the_lowest_three_branches_in_100_nm_grains": 75, "lattice_thermal_diffusivity_mm2_per_s": 0.97, "isochoric_heat_capacity_MJ_per_m3_K": 1.83, "heat_carriers": {"median_free_path_nm": 14, "median_speed_km_per_s": 1.9, "median_lifetime_ps": 6.5, "percent_of_heat_capacity_that_carries_half_the_heat": 1.1}, "frequency_below_which_heat_is_carried_cm-1": {"50%": 42, "90%": 96}, "percent_of_heat_by_frequency_cm-1": {"0 to 20": 18, "20 to 40": 30, "40 to 60": 23, "60 to 80": 13, "80 to 100": 7, "100 to 120": 3, "120 to 140": 1, "over 140": 5}, "percent_of_heat_by_branch": {"1": 28, "2": 25, "3": 27, "4": 6, "5": 5, "6": 3, "7 to 21": 6}, "modes_that_carry_the_most_heat": [{"branch": 3, "at": "q = (0, 1/13, 0)", "equivalent_wavevectors": 2, "frequency_cm-1": 22, "speed_km_per_s": 3.6, "lifetime_ps": 38, "percent_of_heat": 2.4}, {"branch": 1, "at": "q = (0, 0, 1/9)", "equivalent_wavevectors": 2, "frequency_cm-1": 10, "speed_km_per_s": 1.8, "lifetime_ps": 130, "percent_of_heat": 1.7}, {"branch": 2, "at": "q = (1/7, 1/13, 0)", "equivalent_wavevectors": 4, "frequency_cm-1": 18, "speed_km_per_s": 2.2, "lifetime_ps": 48, "percent_of_heat": 1.7}, {"branch": 3, "at": "q = (1/7, 1/13, 0)", "equivalent_wavevectors": 4, "frequency_cm-1": 30, "speed_km_per_s": 3.8, "lifetime_ps": 16, "percent_of_heat": 1.7}, {"branch": 3, "at": "q = (1/7, 0, 0)", "equivalent_wavevectors": 2, "frequency_cm-1": 23, "speed_km_per_s": 4.6, "lifetime_ps": 21, "percent_of_heat": 1.6}, {"branch": 3, "at": "q = (0, 0, 1/9)", "equivalent_wavevectors": 2, "frequency_cm-1": 19, "speed_km_per_s": 3.6, "lifetime_ps": 33, "percent_of_heat": 1.6}, {"branch": 3, "at": "q = (1/7, 0, −1/9)", "equivalent_wavevectors": 2, "frequency_cm-1": 31, "speed_km_per_s": 4.6, "lifetime_ps": 21, "percent_of_heat": 1.6}, {"branch": 1, "at": "q = (1/7, 0, 0)", "equivalent_wavevectors": 2, "frequency_cm-1": 9, "speed_km_per_s": 1.8, "lifetime_ps": 140, "percent_of_heat": 1.6}], "heat_capacity_weighted_anharmonic_linewidth_percent_of_frequency": 5.7, "that_linewidth_without_four_phonon_scattering_percent": 2.9, "cubic_forces_at_classical_thermal_displacements_percent_of_harmonic": 25, "four_phonon_percent_of_heat_carrying_phonons_scattering": 17, "tunnelling_percent_of_conductivity": 10}, "ground_state": {"method": "r²SCAN", "program": "dft", "energy_above_hull_meV_per_atom": 0, "magnetic_order": "ferromagnetic"}, "notes_on_the_results": {"notes": ["The direction of the lowest principal value lies 8° from the normal to a and b.", "The conductivity would be 1% lower in the relaxation-time approximation.", "Our own correction for the longest sound waves, which phono3py's mesh samples poorly, gives 10% of the conductivity.", "The grains' walls are taken to scatter every phonon. The conductivity in grains includes 0.18 W/(m K) of tunnelling, which was calculated again with the walls' scattering added to the modes' widths. The values by axis within one grain include tunnelling.", "Tunnelling isn't calculated again for the mean value with one isotope of each element, but is held at 0.18 W/(m K).", "No value is given without four-phonon scattering, since it came out over three times as high or unphysical, as can happen where a mode has almost no three-phonon decay on the mesh.", "By the fitted force constants, the lowest optical mode at Γ is 72 cm⁻¹, moving the atoms mostly along b, with 89% of its kinetic energy on Eu; and the lowest mode of the waves that double the cell, at q = (0, 0, 1/2), is 30 cm⁻¹, moving the atoms mostly along b, with 79% of its kinetic energy on Eu and 11% on Cl. Under 40 cm⁻¹ the fit can be off by tens of cm⁻¹, and can hide a weak instability. A mode can be low because its atoms are heavy, so these shares needn't show which atom is held most loosely.", "At 600 K its phonons are strongly damped. Heat then also shifts their frequencies, which is left out, and can change the value by a third or more.", "A separate calculation of its harmonic spectrum, by frozen waves, found no imaginary mode at its own wavevectors."]}, "run_times": {"this_property": ["Drawing of randomly displaced supercells: 2 s on 4 vCPUs (AMD EPYC).", "r²SCAN single point, 164 runs (spin-polarised): from 11 s (21 atoms, 16 k-points) to 35 s (35 atoms, 16 k-points) on 16 vCPUs (AMD EPYC), summing to 52 min.", "r²SCAN single point, 46 runs (spin-polarised): from 23 s (21 atoms, 2×2×2 k-mesh) to 46 s (28 atoms, 2×2×2 k-mesh) on 4 vCPUs (AMD EPYC), summing to 29 min.", "PBEsol+U single point, 2 runs (7 atoms, spin-polarised): 9 s (72 k-points) and 21 s (288 k-points) on 4 vCPUs (AMD EPYC).", "PBEsol+U relaxation (7 atoms, 72 k-points, spin-polarised, 5 steps): 15 s on 4 vCPUs (AMD EPYC).", "PBEsol+U single point with band energies (7 atoms, 288 k-points, bands at 141 k-points, spin-polarised): 12 s on 16 vCPUs (AMD EPYC).", "PBEsol+U single point with band energies (7 atoms, 288 k-points, bands at 10 k-points, spin-polarised): 22 s on 4 vCPUs (AMD EPYC).", "PBEsol+U DFPT permittivity and Born charges with their ground state (7 atoms, 72 k-points, further k-points of its own for the field's response, spin-polarised): 18 s on 16 vCPUs (AMD EPYC).", "phono3py and FourPhonon, phonon Boltzmann transport with three-phonon scattering and randomly sampled four-phonon processes, after a fit of force constants to given forces (7 atoms, 1,638 three-phonon q-points): 8.1 min on 16 vCPUs (AMD EPYC).", "Together these used 18 vCPU-hours."]}}